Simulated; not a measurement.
{"formula": "BaPdSb", "space_group": "I4_1md", "property": "plasma frequency and Fermi velocity", "method": {"name": "r²SCAN+rVV10", "program": "The DFT code and BoltzTraP2 26.3.1", "known_error": "In our tests on 28 metals, its plasma frequencies missed the measured ones by 13% in the median and were mostly too high, most of all in the magnets Fe and FeSn, at 1.7 and 2.6 times the measured."}, "notes": ["BoltzTraP2 interpolated the bands from 278 irreducible k-points. The sums over the Fermi surface are at 300 K, without spin–orbit coupling. The plasma frequency is Drude's, unscreened. All electrons are taken to have one mean free path λ, which isn't calculated. Correlations that make electrons heavier are left out."], "structure": {"cell": {"a": 4.684, "c": 15.947}, "sites": [["Ba", "4a", 0, 0, 0], ["Pd", "4a", 0, 0, 0.4143], ["Sb", "4a", 0, 0, 0.5817]], "relaxed_in": "r²SCAN+rVV10", "starting_structure": "a calculated one from the Alexandria database"}, "values": {"plasma_frequency_eV": 3.15, "rms_fermi_velocity_1e5_m_per_s": 4.62, "resistivity_times_mean_free_path_1e-16_ohm_m2": 23.8, "lowest_plasma_frequency_eV": 2.65, "highest_plasma_frequency_eV": 3.38, "resistivity_times_mean_free_path_along_best_axis_1e-16_ohm_m2": 20.5, "resistivity_times_mean_free_path_along_worst_axis_1e-16_ohm_m2": 34.7}, "ground_state": {"method": "r²SCAN+rVV10", "program": "dft", "energy_above_hull_meV_per_atom": 0, "magnetic_order": "none"}, "notes_on_the_results": {"notes": ["The plasma frequency is 3.38 eV in the ab plane and 2.65 along c, with a root mean square of 3.15. On their own k-mesh, these sums have 0.52 states per eV and atom at the Fermi level.", "The resistivity times λ is 20.5 × 10⁻¹⁶ Ω m² in the ab plane and 34.7 along c, with a harmonic mean of 23.8."]}, "run_times": {"this_property": ["r²SCAN+rVV10 single point with band energies, 2 runs (6 atoms, 243 k-points): 23 s (bands at 117 k-points) and 27 s (bands at 48 k-points) on 4 vCPUs.", "r²SCAN+rVV10 single point with band energies, 3 runs (6 atoms, 243 k-points): from 11 s (bands at 278 k-points) to 14 s (bands at 320 k-points) on 16 vCPUs (AMD EPYC), summing to 36 s.", "BoltzTraP2, band interpolation and Boltzmann transport, 3 runs (6 atoms, 3 bands): from 3 s (48 irreducible k-points) to 4 s (117 irreducible k-points) on 4 vCPUs (AMD EPYC), summing to 10 s.", "Together these used 14 vCPU-minutes."]}}